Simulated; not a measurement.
{"formula": "BaSr4S5", "space_group": "Immm", "property": "phonon spectrum", "method": {"name": "harmonic phonons by finite displacements in r²SCAN+rVV10", "program": "The DFT code for the forces and phonopy 4.13 for the interpolation, with our own scripts for the force constants and sums", "known_error": "In our tests of r²SCAN on insulators without moments, the highest optical frequency at Γ, without any longitudinal shift, was typically 1.3% from the measured one (91 crystals) and the entropy at 298 K 1.2% (62), with nine in ten within about 6 and 4%, but one soft polar mode was 30% too low."}, "notes": ["The force constants are from frozen waves at 5 distinct wavevectors, on a superlattice that is at least 8 Å across.", "The LO–TO splitting is from Born charges and ε∞ found by perturbation theory with r²SCAN.", "The optical frequencies at Γ are without the shift of the longitudinal modes.", "On a superlattice under 10 Å across the displacements may be off by 5% or more, since it has few of the long waves on which they rest.", "The sums over the modes are given whether or not the crystal survives to each temperature, and leave out anharmonicity and thermal expansion.", "An instability between the calculated wavevectors could be missed, as could a weak one to a uniform strain.", "The Debye temperature is that of a Debye spectrum with the same mean frequency, and can lie far from the usual one, which rests on the sound waves.", "The dispersion's lines are in the reciprocal axes of the conventional cell, and run from Γ up to the wave that doubles the primitive cell. A point with * is interpolated, which is least sure for the lowest branches, and can make a real mode imaginary. At ζ = 0 the longitudinal modes have their shift for that direction. On a superlattice under 10 Å across, a low mode with * can be off by half or more, as one was in our test of HfVGe.", "Wavevectors q are in the reciprocal axes of the conventional cell.", "The remaining notes are on the crystal's structure and ground state.", "The gap in r²SCAN+rVV10 is typically 20 to 30% too narrow, by our tests."], "values": {"has_imaginary_modes": false, "highest_frequency_cm-1": 289, "optical_frequencies_at_gamma_cm-1": [70, 78, 79, 90, 95, 99, 103, 117, 119, 124, 133, 134, 154, 169, 176, 177, 191, 193, 193, 195, 202, 206, 209, 214, 235, 251, 263], "highest_longitudinal_frequency_at_gamma_cm-1": 289, "frequencies_at_zone_boundary_cm-1": {"q = (0, 0, 1)": [37, 41, 52, 55, 70, 76, 77, 84, 100, 102, 105, 107, 128, 143, 152, 154, 170, 174, 191, 191, 192, 194, 199, 199, 206, 224, 235, 236, 275, 283], "q = (0, 1/2, 1/2)": [58, 63, 68, 74, 85, 92, 94, 98, 100, 102, 122, 124, 143, 150, 158, 170, 171, 182, 184, 192, 193, 194, 196, 200, 205, 241, 241, 249, 252, 275], "q = (1/2, 0, 1/2)": [69, 78, 84, 87, 89, 93, 94, 98, 101, 103, 122, 131, 138, 145, 147, 169, 177, 180, 187, 188, 188, 196, 196, 207, 211, 222, 228, 230, 238, 245], "q = (1/2, 1/2, 0)": [86, 90, 100, 101, 104, 105, 109, 110, 114, 116, 125, 131, 151, 164, 170, 172, 173, 179, 185, 187, 196, 198, 203, 210, 212, 219, 223, 239, 240, 259]}, "dispersion_cm-1": {"(ζ, 0, 0)": {"ζ = 0": [0, 0, 0, 70, 78, 79, 90, 95, 99, 103, 117, 119, 124, 133, 134, 161, 169, 176, 177, 193, 193, 195, 202, 206, 209, 214, 235, 251, 263, 287], "ζ = 1/2*": [69, 79, 82, 87, 89, 93, 94, 98, 102, 102, 122, 132, 138, 143, 148, 169, 177, 180, 188, 188, 188, 196, 196, 206, 212, 221, 230, 231, 236, 246], "ζ = 1": [37, 41, 52, 55, 70, 76, 77, 84, 100, 102, 105, 107, 128, 143, 152, 154, 170, 174, 191, 191, 192, 194, 199, 199, 206, 224, 235, 236, 275, 283]}, "(0, ζ, 0)": {"ζ = 0": [0, 0, 0, 70, 78, 79, 90, 95, 99, 103, 117, 119, 124, 133, 134, 154, 176, 177, 191, 193, 193, 195, 202, 206, 209, 214, 220, 251, 263, 289], "ζ = 1/2*": [56, 57, 72, 80, 82, 89, 98, 99, 100, 100, 122, 129, 132, 158, 162, 166, 170, 181, 184, 193, 193, 194, 196, 200, 204, 241, 241, 250, 251, 275], "ζ = 1": [37, 41, 52, 55, 70, 76, 77, 84, 100, 102, 105, 107, 128, 143, 152, 154, 170, 174, 191, 191, 192, 194, 199, 199, 206, 224, 235, 236, 275, 283]}, "(0, 0, ζ)": {"ζ = 0": [0, 0, 0, 70, 78, 79, 90, 95, 99, 104, 117, 119, 124, 133, 134, 154, 169, 176, 191, 193, 193, 195, 202, 202, 206, 214, 235, 249, 263, 288], "ζ = 1/2*": [20, 28, 38, 57, 72, 81, 89, 90, 101, 102, 107, 114, 126, 134, 147, 154, 169, 175, 191, 192, 194, 196, 197, 201, 206, 219, 235, 242, 270, 286], "ζ = 1": [37, 41, 52, 55, 70, 76, 77, 84, 100, 102, 105, 107, 128, 143, 152, 154, 170, 174, 191, 191, 192, 194, 199, 199, 206, 224, 235, 236, 275, 283]}}, "density_of_states": {"bin_width_cm-1": 20, "percent_of_modes": [0, 1, 2, 6, 15, 12, 8, 6, 9, 15, 11, 8, 4, 3, 0]}, "mean_frequency_cm-1": 156, "mean_frequency_by_element_cm-1": {"Ba": 100, "Sr": 119, "S": 197}, "debye_temperature_of_the_mean_frequency_K": 299, "widest_gap_cm-1": 0, "zero_point_energy_meV_per_atom": 29.0, "vibrational_free_energy_meV_per_atom": {"50 K": 28, "100 K": 25, "200 K": 5, "298 K": -26, "600 K": -164, "1000 K": -407}, "vibrational_entropy_J_per_K_mol_atoms": {"50 K": 3.4, "100 K": 11.8, "200 K": 25.6, "298 K": 34.8, "600 K": 51.7, "1000 K": 64.4}, "isochoric_heat_capacity_J_per_K_mol_atoms": {"50 K": 7.6, "100 K": 16.6, "200 K": 22.2, "298 K": 23.7, "600 K": 24.6, "1000 K": 24.8}, "isochoric_specific_heat_at_298_K_J_per_g_K": 0.365, "mean_on_site_force_constant_N_per_m": {"Ba": 94, "Sr": 81, "S": 77}, "rms_displacement_along_one_axis_at_298_K_Å": {"Ba": 0.09, "Sr": 0.092, "S": 0.095}, "rms_displacement_along_one_axis_at_0_K_Å": {"Ba": 0.038, "Sr": 0.043, "S": 0.054}, "rms_displacement_by_axis_at_298_K_Å": {"Ba": {"a": 0.093, "b": 0.085, "c": 0.093}, "Sr": {"a": 0.091, "b": 0.095, "c": 0.091}, "S": {"a": 0.094, "b": 0.095, "c": 0.094}}}, "structure": {"cell": {"a": 4.301, "b": 6.108, "c": 21.57}, "sites": [["Ba", "2a", 0, 0, 0], ["Sr", "4i", 0, 0, 0.2023], ["Sr", "4i", 0, 0, 0.3983], ["S", "2d", 0.5, 0, 0.5], ["S", "4j", 0.5, 0, 0.106], ["S", "4j", 0.5, 0, 0.3007]], "relaxed_in": "r²SCAN+rVV10", "starting_structure": "a calculated one from the Alexandria database"}, "ground_state": {"method": "r²SCAN+rVV10", "program": "dft", "energy_above_hull_meV_per_atom": 14, "magnetic_order": "none"}, "notes_on_the_results": {"notes": ["The zone's boundary is listed only where a wave doubles the cell. The softest mode there has 43% of its kinetic energy on Ba, 37% on Sr and 20% on S, and moves the atoms mostly along b.", "The spectrum has no gap wider than 6 cm⁻¹."]}, "run_times": {"this_property": ["r²SCAN+rVV10 single point (10 atoms, 120 k-points): 19 s on 4 vCPUs (AMD EPYC).", "r²SCAN+rVV10 single point, 48 runs: from 8 s (10 atoms, 120 k-points) to 27 s (20 atoms, 60 k-points) on 16 vCPUs (AMD EPYC), summing to 15 min.", "r²SCAN DFPT permittivity and Born charges with their ground state (10 atoms, 64 k-points, further k-points of its own for the field's response): 20 s on 16 vCPUs (AMD EPYC).", "phonopy, phonon spectrum and thermal properties from given force constants (10 atoms): 3 s on 4 vCPUs (AMD EPYC).", "phonopy, phonon density of states from given force constants (10 atoms): 2 s on 4 vCPUs (AMD EPYC).", "phonopy, phonon dispersion from given force constants (10 atoms): 2 s on 4 vCPUs (AMD EPYC).", "Together these used 4.0 vCPU-hours."]}}